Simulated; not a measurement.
{"formula": "C36H34CoN2O6", "space_group": "P-1", "property": "effective masses", "method": {"name": "r²SCAN+rVV10 without spin–orbit coupling or phonons, as the bare bands' conductivity masses, averaged over each edge's carriers at 300 K", "program": "The DFT code and BoltzTraP2 26.3.1", "known_error": "We have no test on magnets or on bands as narrow as its holes', whose masses depend strongly on the functional, and whose real carriers often hop as small polarons."}, "notes": ["A carrier's mass is the harmonic mean over directions.", "The distance to the next band is the least at one k-point, among the states within 0.1 eV of the edge.", "A density-of-states mass is that of one band with both spins which would hold as many carriers.", "The moments are held in their order, which a real crystal may have lost at 300 K. Another order, even of nearly the same energy, can halve or double a heavy mass.", "Values are capped at 50 mₑ. A heavier mass is only rough, and the interpolation's noise can make it far too light.", "Coordinates of k are in the reciprocal axes of the conventional cell.", "The remaining notes are on the crystal's structure and ground state.", "Without a U, the gap in r²SCAN+rVV10 of a compound with moments on an open d shell can be several times too narrow.", "r²SCAN+rVV10 can choose the wrong magnetic order, or give one to a crystal that really has none."], "caution": "Some of these results are doubtful; see the notes after them.", "structure": {"cell": {"a": 6.096, "b": 7.255, "c": 17.201, "alpha": 97.83, "beta": 96.34, "gamma": 95.22}, "sites": [["N", "2i", 0.3936, 0.399, 0.913], ["H", "2i", 0.0253, 0.9052, 0.2561], ["H", "2i", 0.0216, 0.7029, 0.5193], ["H", "2i", 0.0323, 0.3482, 0.2359], ["H", "2i", 0.1492, 0.5662, 0.9471], ["H", "2i", 0.1988, 0.5611, 0.8472], ["H", "2i", 0.1849, 0.7248, 0.6778], ["H", "2i", 0.2276, 0.5406, 0.3586], ["H", "2i", 0.2816, 0.3159, 0.7195], ["H", "2i", 0.2795, 0.4837, 0.0865], ["H", "2i", 0.3322, 0.0269, 0.3629], ["H", "2i", 0.3247, 0.9252, 0.4955], ["H", "2i", 0.3225, 0.7321, 0.1067], ["H", "2i", 0.3258, 0.3331, 0.4639], ["H", "2i", 0.3939, 0.6894, 0.9231], ["H", "2i", 0.4026, 0.1333, 0.9393], ["H", "2i", 0.3782, 0.9107, 0.8019], ["H", "2i", 0.4119, 0.5946, 0.1803], ["Co", "1a", 0, 0, 0], ["C", "2i", 0.0247, 0.8612, 0.3139], ["C", "2i", 0.0195, 0.7487, 0.4619], ["C", "2i", 0.1479, 0.2641, 0.6724], ["C", "2i", 0.1551, 0.3221, 0.5979], ["C", "2i", 0.1962, 0.9306, 0.3741], ["C", "2i", 0.1962, 0.1147, 0.1319], ["C", "2i", 0.1922, 0.8734, 0.448], ["C", "2i", 0.2027, 0.3316, 0.2562], ["C", "2i", 0.2768, 0.5634, 0.9077], ["C", "2i", 0.3132, 0.207, 0.2096], ["C", "2i", 0.302, 0.2511, 0.9397], ["C", "2i", 0.3119, 0.4388, 0.3244], ["C", "2i", 0.3436, 0.4487, 0.5833], ["C", "2i", 0.3567, 0.7083, 0.6969], ["C", "2i", 0.3927, 0.6036, 0.117], ["C", "2i", 0.4118, 0.44, 0.5103], ["C", "2i", 0.4644, 0.5769, 0.652], ["C", "2i", 0.4659, 0.815, 0.7658], ["O", "2i", 0.0093, 0.8719, 0.8843], ["O", "2i", 0.1159, 0.2449, 0.9641], ["O", "2i", 0.3013, 0.031, 0.0805]], "relaxed_in": "r²SCAN+rVV10", "starting_structure": "a measured one from the Crystallography Open Database"}, "values": {"electron_mass_mₑ": 2.7, "electron_masses_by_direction_mₑ": {"at 22° from [110]": 1.3, "at 12° from [1−10]": 3.2, "normal to the ab plane": 37}, "electron_density_of_states_mass_mₑ": 2.4, "effective_density_of_conduction_states_at_300_K_per_cm3": 9.3e+19, "conduction_bottom_at": "zone-boundary point k = (0.5, −0.5, 0)", "distance_to_the_next_conduction_band_of_its_spin_eV": 0.39, "distance_to_the_conduction_bottom_of_the_other_spin_eV": 0.0, "hole_mass_mₑ": 19, "hole_masses_by_direction_mₑ": {"along [110]": 6.8, "normal to the ab plane": "over 50", "at 10° from [1−10]": "over 50"}, "hole_density_of_states_mass_mₑ": 7.1, "effective_density_of_valence_states_at_300_K_per_cm3": 4.7e+20, "valence_top_at": "zone-boundary point k = (0, 0.5, −0.5)", "distance_to_the_next_valence_band_of_its_spin_eV": 0.23, "distance_to_the_valence_top_of_the_other_spin_eV": 0.51}, "ground_state": {"method": "r²SCAN+rVV10", "program": "dft", "energy_above_hull_meV_per_atom": 167, "magnetic_order": "ferromagnetic", "kind_of_order_is_decided_in_this_method": false}, "notes_on_the_results": {"notes": ["Holes, whose edge lies at the zone-boundary point k = (0, 0.5, −0.5): 6.80 mₑ along [110], 120 normal to the ab plane and 1700 at 10° from [1−10], with a harmonic mean of 19.3. Their density-of-states mass, that of one band with both spins which would hold as many carriers as all their valleys do, is 7.08 mₑ. At the edge's own wavevector, the next band of its spin lies 0.30 eV lower. Among the states within 0.1 eV of the edge, that vertical distance falls to about 0.23 eV. The other spin's edge lies about 0.51 eV lower.", "HSE06 puts the valence top at Γ, so the holes' masses may differ from these.", "The gap of these bands, 1.43 eV, is well under HSE06's, 2.65, but HSE06 can overstate the gaps of such compounds, so either may be the nearer.", "The remaining notes are on the crystal's structure and ground state.", "The magnetic order is undecided, since the lowest states are too close to rank with confidence."]}, "run_times": {"this_property": ["r²SCAN+rVV10 single point with band energies, 5 runs (79 atoms, 60 k-points, spin-polarised): from 84 s (bands at 38 k-points) to 5.6 min (bands at 320 k-points) on 16 vCPUs (AMD EPYC), summing to 18 min.", "BoltzTraP2, band interpolation and Boltzmann transport (79 atoms, 5 bands, 410 irreducible k-points): 4 s on 4 vCPUs (AMD EPYC).", "Together these used 4.9 vCPU-hours."]}}